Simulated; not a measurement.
{"material": "GaN with Ti on 18.8% of the cation sites and compensating vacancies on 6.25% of the cation sites, stress-free", "wanted": "its permittivity, stiffness and piezoelectric constants", "series": ["Wurtzites with 9 Ti on cation sites and 3 cation vacancies, in a cell of 48 formula units, stress-free: the host changes", "GaN with 9 X on cation sites and 3 cation vacancies, in a cell of 48 formula units, stress-free: the element X changes", "GaN with 3n Ti on cation sites and n cation vacancies, in a cell of 48 formula units, stress-free: the number n changes"], "method": "Plane-wave PAW DFT in our DFT code, at 0 K, in a neutral periodic cell of 48 formula units, Ga36Ti9N48, with a smooth cutoff centred at 570 eV (510 in HSE06). Structures were searched with the learned potential PET-MAD, and relaxed on the forces of r²SCAN+rVV10. The cations are in one fixed quasi-random arrangement. Vacancies and guest anions are on the lowest sites that a search of the stress-free phase found. The cell's a and c are relaxed, and it keeps its hexagonal shape. Values in r²SCAN, PBEsol, LDA and HSE06 are each relaxed again in that functional, on its own lattice. Gaps are between the last filled and the first empty level on four k-points that include Γ, after a search for lower electronic states. Optical permittivities and Born charges are by perturbation theory, on k-points that our DFT code refines. The ions' harmonic response, the stiffness and the Berry phases are by finite differences on a shifted 2×2×2 k-mesh, and in HSE06 on those four points.", "definitions": "Permittivities are relative and at fixed strain, stiffnesses are at fixed field, and piezoelectric constants are the proper ones. All are those of one domain, with no part from moving walls, hopping defects or a change of phase. Axis 3 is c, from a cation to the anion that it bonds along c, and the tensors are averaged about it. d33f = e33/C33 and e31f = e31 − e33·C13/C33 are a clamped film's, kt² = e33²/(e33² + ε₀·ε33·C33), and the sound speed is the longitudinal one at open circuit. The effective polar frequency is that at which one vibration with all the Born charges' strength would give the ions' part of the permittivity. The shifts are means along axis 3, for a field or a strain along it, and linearity is tested only there. Coordinations are Hoppe's effective ones.", "known_errors": ["Mean errors of r²SCAN+rVV10 against measurements at room temperature, with marks that were set beforehand: undoped wurtzites' stiffness, 5% on 15 values (mark 10%); undoped wurtzites' piezoelectric constants, 17% on 6 values (mark 20%); undoped wurtzites' static permittivity, 8% on 5 values (mark 15%); d33 in wurtzite alloys other than AlScN, 57% on 4 values (mark 30%), which misses; their gain in d33, 37% on 6 changes with doping (mark 50%); wurtzites' optical permittivity, 12% on 11 values (mark 10%) and 37% on 5 changes with doping (mark 50%), which misses.", "For GaN alone, the sizes were off by these amounts: static permittivity +0 to +1% (2 values); stiffness −2 to +5% (5 values); optical permittivity +1% (1 value).", "Most alloys' measured values are films' or resonators', and laboratories differ by up to about half, so that error may not all be the method's. Strained films, GaN's piezoelectric constants and hosts other than AlN, GaN and ZnO weren't checked against measurements.", "Against denser k-meshes, in three alloys, the semilocal permittivities, stiffnesses and e33 moved by 0.2% at most, and the shears' e by under 2%.", "In 8 polar cells VASP, along our DFT code's patterns of shifts, differed on average by 12.6% in the ions' part of ε33, 1.2% in e33 and 0.3% in C33.", "In 12 nitride alloys, the standard deviation between two or three quasi-random arrangements was 0 to 8% in e33, 1 to 12% in d33f and 0 to 5% in ε33."], "phases": {"wurtzite": {"static_permittivity_33": {"r²SCAN+rVV10": 12.66, "r²SCAN": 12.7, "PBEsol": 13.4, "LDA": 12.97, "HSE06": 12.36}, "static_permittivity_11": {"r²SCAN+rVV10": 10.56, "r²SCAN": 10.62, "PBEsol": 11.2, "LDA": 10.89, "HSE06": 10.23}, "optical_permittivity_33": {"r²SCAN+rVV10": 6.02, "r²SCAN": 6.0, "PBEsol": 6.54, "LDA": 6.43, "HSE06": 5.59}, "optical_permittivity_11": {"r²SCAN+rVV10": 5.78, "r²SCAN": 5.76, "PBEsol": 6.27, "LDA": 6.18, "HSE06": 5.38}, "e33_C_per_m2": {"r²SCAN+rVV10": 1.08, "r²SCAN": 1.0, "PBEsol": 1.05, "LDA": 1.12, "HSE06": 1.02}, "e31_C_per_m2": {"r²SCAN+rVV10": -0.32, "r²SCAN": -0.28, "PBEsol": -0.31, "LDA": -0.34, "HSE06": -0.28}, "e15_C_per_m2": {"r²SCAN+rVV10": -0.17, "r²SCAN": -0.15, "PBEsol": -0.17, "LDA": -0.19, "HSE06": -0.15}, "d33_pm_per_V": {"r²SCAN+rVV10": 4.9, "r²SCAN": 4.5, "PBEsol": 5.1, "LDA": 5.2, "HSE06": 4.5}, "d31_pm_per_V": {"r²SCAN+rVV10": -1.9, "r²SCAN": -1.7, "PBEsol": -2.0, "LDA": -2.0, "HSE06": -1.7}, "d15_pm_per_V": {"r²SCAN+rVV10": -2.2, "r²SCAN": -1.8, "PBEsol": -2.2, "LDA": -2.5, "HSE06": -1.8}, "d33f_pm_per_V": {"r²SCAN+rVV10": 3.64, "r²SCAN": 3.39, "PBEsol": 3.76, "LDA": 3.78, "HSE06": 3.39}, "e31f_C_per_m2": {"r²SCAN+rVV10": -0.68, "r²SCAN": -0.61, "PBEsol": -0.66, "LDA": -0.72, "HSE06": -0.61}, "thickness_coupling_kt2_percent": {"r²SCAN+rVV10": 3.4, "r²SCAN": 2.9, "PBEsol": 3.2, "LDA": 3.5, "HSE06": 3.1}, "C33_GPa": {"r²SCAN+rVV10": 297, "r²SCAN": 296, "PBEsol": 279, "LDA": 296, "HSE06": 300}, "C11_GPa": {"r²SCAN+rVV10": 295, "r²SCAN": 293, "PBEsol": 277, "LDA": 293, "HSE06": 299}, "C12_GPa": {"r²SCAN+rVV10": 129, "r²SCAN": 125, "PBEsol": 122, "LDA": 131, "HSE06": 126}, "C13_GPa": {"r²SCAN+rVV10": 100, "r²SCAN": 97, "PBEsol": 95, "LDA": 102, "HSE06": 99}, "C44_GPa": {"r²SCAN+rVV10": 79, "r²SCAN": 80, "PBEsol": 74, "LDA": 77, "HSE06": 83}, "sound_speed_along_c_km_per_s": {"r²SCAN+rVV10": 7.51, "r²SCAN": 7.51, "PBEsol": 7.3, "LDA": 7.42, "HSE06": 7.56}, "gap_eV": {"r²SCAN+rVV10": 2.15, "r²SCAN": 2.14, "PBEsol": 1.72, "LDA": 1.86, "HSE06": 3.02}, "lattice_constants_A": {"r²SCAN+rVV10": [3.211, 5.145], "r²SCAN": [3.218, 5.158], "PBEsol": [3.214, 5.153], "LDA": [3.185, 5.108], "HSE06": [3.218, 5.151]}, "what_explains_them_in_r²SCAN+rVV10": {"c_over_a": 1.603, "mean_u": 0.3815, "least_and_most_buckling_of_a_column_A": [0.26, 0.68], "volume_per_cation_site_A3": 22.97, "density_g_per_cm3": 5.443, "by_element": {"Ga": {"coordination": 4.0, "bond_A": 1.943, "bader_charge_e": 1.67, "born_charge_11_33_e": [2.74, 2.89], "shift_against_N_pm_per_MV_per_cm": 0.3, "shift_against_N_pm_per_percent_of_strain": 0.94}, "Ti": {"coordination": 3.8, "bond_A": 1.912, "bader_charge_e": 2.03, "born_charge_11_33_e": [3.37, 3.75], "shift_against_N_pm_per_MV_per_cm": 0.28, "shift_against_N_pm_per_percent_of_strain": 1.28}, "N": {"coordination": 3.7, "bond_A": 1.936, "bader_charge_e": -1.64, "born_charge_11_33_e": [-2.69, -2.87]}}, "largest_shear_stress_that_the_held_shape_leaves_GPa": 0.2, "vacancies'_and_guest_anions'_sites": [{"what": "cation vacancy", "bonded_sites": ["N", "N", "N", "N"], "nearest_dopant_A": 3.2, "nearest_vacancy_A": 5.5}, {"what": "cation vacancy", "bonded_sites": ["N", "N", "N", "N"], "nearest_dopant_A": 3.2, "nearest_vacancy_A": 5.5}, {"what": "cation vacancy", "bonded_sites": ["N", "N", "N", "N"], "nearest_dopant_A": 3.2, "nearest_vacancy_A": 5.5}], "effective_polar_frequency_11_33_per_cm": [550, 499], "ions'_part_of_the_permittivity_33": {"linear": 6.64, "between fields of ±1 MV/cm": 6.64}, "with_the_ions_clamped": {"e33_C_per_m2": -0.97, "C33_GPa": 421}, "ions'_part_of_e33_C_per_m2": {"linear": 2.05, "between strains of ±0.5%": 2.05}}}}, "changes": {"from": "GaN, stress-free", "the wurtzite phase's static permittivity along c": {"r²SCAN+rVV10": 2.12, "r²SCAN": 2.07, "PBEsol": 2.21, "LDA": 2.27, "HSE06": 2.08, "methods_agree_on_the_sign": "yes"}, "the wurtzite phase's e33, in C/m²": {"r²SCAN+rVV10": 0.29, "r²SCAN": 0.27, "PBEsol": 0.3, "LDA": 0.31, "HSE06": 0.25, "methods_agree_on_the_sign": "yes"}, "the wurtzite phase's d33 with its plane clamped, in pm/V": {"r²SCAN+rVV10": 1.68, "r²SCAN": 1.57, "PBEsol": 1.8, "LDA": 1.8, "HSE06": 1.47, "methods_agree_on_the_sign": "yes"}, "the wurtzite phase's thickness coupling kt², in %": {"r²SCAN+rVV10": 1.8, "r²SCAN": 1.5, "PBEsol": 1.7, "LDA": 1.8, "HSE06": 1.5, "methods_agree_on_the_sign": "yes"}, "the wurtzite phase's C33, in GPa": {"r²SCAN+rVV10": -107, "r²SCAN": -103, "PBEsol": -103, "LDA": -113, "HSE06": -101, "methods_agree_on_the_sign": "yes"}}, "r²SCAN+rVV10_structure_of_the_wurtzite_phase": {"cell_A": [[9.632, 0.0, 0.0], [0.0, 11.122, 0.0], [0.0, 0.0, 10.291]], "fractional_positions": {"Ga": "0.9981 0.0013 0.0051; 0.1653 0.2557 0.0014; 0.0018 0.1654 0.2526; 0.1653 0.4158 0.2513; 0.9980 0.0003 0.5013; 0.1648 0.2482 0.5023; 0.0006 0.1677 0.7530; 0.1653 0.4162 0.7562; 0.0060 0.4977 0.9976; 0.1653 0.7469 0.9968; 0.9997 0.6675 0.2507; 0.1663 0.9178 0.2481; 0.9951 0.4988 0.5017; 0.1615 0.7505 0.5004; 0.9963 0.6642 0.7500; 0.1626 0.9177 0.7526; 0.4984 0.2556 0.0005; 0.3336 0.1677 0.2484; 0.5018 0.4149 0.2570; 0.5036 0.2458 0.5015; 0.3325 0.1680 0.7519; 0.4990 0.7464 0.9978; 0.5043 0.7562 0.4970; 0.5023 0.9175 0.7482; 0.8359 0.2522 0.0005; 0.6655 0.1645 0.2498; 0.6684 0.0005 0.5003; 0.8338 0.2509 0.5004; 0.6705 0.1663 0.7521; 0.8320 0.4176 0.7523; 0.6629 0.4982 0.9956; 0.8343 0.7475 0.9995; 0.8320 0.9178 0.2525; 0.8310 0.7490 0.4990; 0.6689 0.6633 0.7487; 0.8348 0.9152 0.7497", "Ti": "0.3310 0.0004 0.0021; 0.3338 0.9987 0.4991; 0.5050 0.4175 0.7450; 0.3339 0.6688 0.2501; 0.3355 0.4974 0.4818; 0.3331 0.6684 0.7463; 0.6701 0.0004 0.0022; 0.8359 0.4157 0.2502; 0.6641 0.6692 0.2494", "N": "0.9993 0.9992 0.1932; 0.1658 0.2519 0.1921; 0.0009 0.1638 0.4416; 0.1630 0.4132 0.4445; 0.9995 0.0005 0.6909; 0.1675 0.2487 0.6904; 0.9992 0.1642 0.9422; 0.1576 0.4113 0.9369; 0.0015 0.5023 0.1901; 0.1644 0.7506 0.1876; 0.9991 0.6659 0.4396; 0.1648 0.9153 0.4395; 0.9985 0.4999 0.6892; 0.1628 0.7518 0.6895; 0.9993 0.6659 0.9390; 0.1626 0.9177 0.9416; 0.3153 0.0093 0.1777; 0.5003 0.2504 0.1899; 0.3328 0.1638 0.4403; 0.4854 0.4049 0.4437; 0.3311 0.9995 0.6929; 0.5022 0.2441 0.6909; 0.3332 0.1664 0.9414; 0.5141 0.4081 0.9253; 0.3328 0.5043 0.2335; 0.4979 0.7316 0.1829; 0.3340 0.6755 0.4428; 0.4960 0.9246 0.4635; 0.3303 0.5014 0.6803; 0.5023 0.7502 0.6899; 0.3317 0.6869 0.9219; 0.5015 0.9174 0.9413; 0.6842 0.0078 0.1780; 0.8355 0.2499 0.1909; 0.6692 0.1654 0.4393; 0.8507 0.4066 0.4258; 0.6701 0.0002 0.6931; 0.8348 0.2505 0.6907; 0.6684 0.1661 0.9422; 0.8344 0.4178 0.9442; 0.6656 0.4975 0.1910; 0.8351 0.7512 0.1889; 0.6651 0.6863 0.4261; 0.8344 0.9174 0.4414; 0.6656 0.4988 0.7037; 0.8330 0.7498 0.6887; 0.6677 0.6674 0.9404; 0.8353 0.9144 0.9401"}}, "run_times": ["one phase's search with PET-MAD, and its r²SCAN+rVV10 relaxations in our DFT code, 2 runs (93 atoms): 628 to 889 s each on 8 vCPUs (AMD EPYC).", "r²SCAN+rVV10 relaxations and responses to fields and strains, for 1 phase, in our DFT code (93 atoms): 126 s on one H200.", "the phases relaxed again in r²SCAN, in our DFT code, with steps from PET-MAD (93 atoms): 68 s on 8 vCPUs (AMD EPYC).", "r²SCAN relaxations and responses to fields and strains, for 1 phase, in our DFT code (93 atoms): 71 s on one H200.", "the phases relaxed again in PBEsol, in our DFT code, with steps from PET-MAD (93 atoms): 45 s on 8 vCPUs (AMD EPYC).", "PBEsol relaxations and responses to fields and strains, for 1 phase, in our DFT code (93 atoms): 62 s on one H200.", "the phases relaxed again in LDA, in our DFT code, with steps from PET-MAD (93 atoms): 51 s on 8 vCPUs (AMD EPYC).", "LDA relaxations and responses to fields and strains, for 1 phase, in our DFT code (93 atoms): 56 s on one H200.", "HSE06 relaxations and responses to fields and strains, for 1 phase, in our DFT code (93 atoms): 195 s on one H200."]}